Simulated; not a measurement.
{"formula": "Sr6Mg7H26", "space_group": "C2/m", "property": "infrared spectrum", "method": {"name": "r²SCAN, from the harmonic vibrations at Γ and the Born charges", "program": "dft", "known_error": "In our tests of r²SCAN on 200 measured infrared and Raman lines of 41 crystals, half of the frequencies were within 1.6% and nine in ten within 7%, soft ones worst, but no intensity was compared with a measurement."}, "notes": ["By symmetry, the optical modes are 33Ag + 24Bg, seen in Raman spectra alone; and 23Au + 34Bu, seen in infrared spectra alone.", "Only a few kinds of bond are examined in naming a mode's motion, so it may also stretch others.", "The lines are at their harmonic, transverse frequencies, and a negative one is imaginary. Stability away from Γ wasn't calculated. Intensities are areas, averaged over directions and for a mole of the formula as it's written. A relative one has the largest as 100, and is null where symmetry forbids the line. Brackets give the direction of the field that is absorbed. Only the main shares of the kinetic energy are given.", "The remaining notes are on the crystal's structure and ground state.", "The measured crystal that matches it was made under high pressure, and may be only metastable at normal pressure.", "The gap in r²SCAN is typically 20 to 30% too narrow, by our tests."], "caution": "Some of these results are doubtful; see the notes after them.", "values": {"infrared_active_lines": 57, "strongest_line_cm-1": null, "as_calculated_for_the_unstable_structure": {"strongest_line_cm-1": 637, "its_intensity_km_per_mol": 12066, "total_intensity_km_per_mol": 77693, "highest_polar_longitudinal_frequency_cm-1": 1421, "lines": [{"frequency_cm-1": -164, "symmetry": "Bg", "relative_intensity": null, "raman_active": true, "kinetic_energy": "H 79%"}, {"frequency_cm-1": 51, "symmetry": "Au (∥ b)", "relative_intensity": 0, "raman_active": false, "kinetic_energy": "Sr 94%"}, {"frequency_cm-1": 66, "symmetry": "Ag", "relative_intensity": null, "raman_active": true, "kinetic_energy": "Sr 86%"}, {"frequency_cm-1": 72, "symmetry": "Bg", "relative_intensity": null, "raman_active": true, "kinetic_energy": "Sr 91%"}, {"frequency_cm-1": 76, "symmetry": "Au (∥ b)", "relative_intensity": 2, "raman_active": false, "kinetic_energy": "Sr 91%"}, {"frequency_cm-1": 76, "symmetry": "Ag", "relative_intensity": null, "raman_active": true, "kinetic_energy": "Sr 93%"}, {"frequency_cm-1": 85, "symmetry": "Bu (⊥ b)", "relative_intensity": 0, "raman_active": false, "kinetic_energy": "Sr 92%"}, {"frequency_cm-1": 86, "symmetry": "Bu (⊥ b)", "relative_intensity": 0, "raman_active": false, "kinetic_energy": "Sr 91%"}, {"frequency_cm-1": 90, "symmetry": "Bg", "relative_intensity": null, "raman_active": true, "kinetic_energy": "Sr 97%"}, {"frequency_cm-1": 101, "symmetry": "Bg", "relative_intensity": null, "raman_active": true, "kinetic_energy": "Sr 89%"}, {"frequency_cm-1": 101, "symmetry": "Ag", "relative_intensity": null, "raman_active": true, "kinetic_energy": "Sr 97%"}, {"frequency_cm-1": 112, "symmetry": "Bu (⊥ b)", "relative_intensity": 2, "raman_active": false, "kinetic_energy": "Sr 84%"}, {"frequency_cm-1": 118, "symmetry": "Ag", "relative_intensity": null, "raman_active": true, "kinetic_energy": "Sr 95%"}, {"frequency_cm-1": 125, "symmetry": "Au (∥ b)", "relative_intensity": 5, "raman_active": false, "kinetic_energy": "Mg 70%, Sr 22%"}, {"frequency_cm-1": 125, "symmetry": "Bu (⊥ b)", "relative_intensity": 1, "raman_active": false, "kinetic_energy": "Sr 63%, Mg 34%"}, {"frequency_cm-1": 129, "symmetry": "Ag", "relative_intensity": null, "raman_active": true, "kinetic_energy": "Sr 98%"}, {"frequency_cm-1": 131, "symmetry": "Ag", "relative_intensity": null, "raman_active": true, "kinetic_energy": "Sr 94%"}, {"frequency_cm-1": 136, "symmetry": "Bu (⊥ b)", "relative_intensity": 3, "raman_active": false, "kinetic_energy": "Mg 50%, Sr 41%"}, {"frequency_cm-1": 164, "symmetry": "Bu (⊥ b)", "relative_intensity": 2, "raman_active": false, "kinetic_energy": "Mg 54%, Sr 41%"}, {"frequency_cm-1": 164, "symmetry": "Au (∥ b)", "relative_intensity": 8, "raman_active": false, "kinetic_energy": "Mg 76%, H 16%"}, {"frequency_cm-1": 177, "symmetry": "Bg", "relative_intensity": null, "raman_active": true, "kinetic_energy": "Mg 94%"}, {"frequency_cm-1": 186, "symmetry": "Bu (⊥ b)", "relative_intensity": 3, "raman_active": false, "kinetic_energy": "Mg 73%, Sr 19%"}, {"frequency_cm-1": 197, "symmetry": "Ag", "relative_intensity": null, "raman_active": true, "kinetic_energy": "Mg 70%, Sr 18%"}, {"frequency_cm-1": 209, "symmetry": "Bg", "relative_intensity": null, "raman_active": true, "kinetic_energy": "Mg 92%"}, {"frequency_cm-1": 225, "symmetry": "Bu (⊥ b)", "relative_intensity": 0, "raman_active": false, "kinetic_energy": "Mg 89%"}, {"frequency_cm-1": 228, "symmetry": "Ag", "relative_intensity": null, "raman_active": true, "kinetic_energy": "Mg 90%"}, {"frequency_cm-1": 231, "symmetry": "Bu (⊥ b)", "relative_intensity": 1, "raman_active": false, "kinetic_energy": "Mg 85%"}, {"frequency_cm-1": 233, "symmetry": "Ag", "relative_intensity": null, "raman_active": true, "kinetic_energy": "Mg 91%"}, {"frequency_cm-1": 238, "symmetry": "Au (∥ b)", "relative_intensity": 0, "raman_active": false, "kinetic_energy": "Mg 84%"}, {"frequency_cm-1": 238, "symmetry": "Bg", "relative_intensity": null, "raman_active": true, "kinetic_energy": "Mg 88%"}, {"frequency_cm-1": 239, "symmetry": "Ag", "relative_intensity": null, "raman_active": true, "kinetic_energy": "Mg 93%"}, {"frequency_cm-1": 249, "symmetry": "Bu (⊥ b)", "relative_intensity": 0, "raman_active": false, "kinetic_energy": "Mg 94%"}, {"frequency_cm-1": 251, "symmetry": "Au (∥ b)", "relative_intensity": 1, "raman_active": false, "kinetic_energy": "Mg 89%"}, {"frequency_cm-1": 252, "symmetry": "Bg", "relative_intensity": null, "raman_active": true, "kinetic_energy": "Mg 76%, H 23%"}, {"frequency_cm-1": 276, "symmetry": "Bu (⊥ b)", "relative_intensity": 0, "raman_active": false, "kinetic_energy": "Mg 94%"}, {"frequency_cm-1": 283, "symmetry": "Bu (⊥ b)", "relative_intensity": 0, "raman_active": false, "kinetic_energy": "Mg 97%"}, {"frequency_cm-1": 326, "symmetry": "Au (∥ b)", "relative_intensity": 1, "raman_active": false, "kinetic_energy": "H 88%"}, {"frequency_cm-1": 376, "symmetry": "Ag", "relative_intensity": null, "raman_active": true, "kinetic_energy": "H 94%"}, {"frequency_cm-1": 389, "symmetry": "Bg", "relative_intensity": null, "raman_active": true, "kinetic_energy": "H 89%"}, {"frequency_cm-1": 430, "symmetry": "Ag", "relative_intensity": null, "raman_active": true, "kinetic_energy": "Mg 96%"}, {"frequency_cm-1": 498, "symmetry": "Au (∥ b)", "relative_intensity": 85, "raman_active": false, "kinetic_energy": "H 85%"}, {"frequency_cm-1": 499, "symmetry": "Bg", "relative_intensity": null, "raman_active": true, "kinetic_energy": "H 97%"}, {"frequency_cm-1": 500, "symmetry": "Ag", "relative_intensity": null, "raman_active": true, "kinetic_energy": "H 88%"}, {"frequency_cm-1": 509, "symmetry": "Bu (⊥ b)", "relative_intensity": 53, "raman_active": false, "kinetic_energy": "H 85%"}, {"frequency_cm-1": 538, "symmetry": "Bg", "relative_intensity": null, "raman_active": true, "kinetic_energy": "H 91%"}, {"frequency_cm-1": 558, "symmetry": "Bu (⊥ b)", "relative_intensity": 17, "raman_active": false, "kinetic_energy": "H 93%"}, {"frequency_cm-1": 565, "symmetry": "Au (∥ b)", "relative_intensity": 4, "raman_active": false, "kinetic_energy": "H 94%"}, {"frequency_cm-1": 574, "symmetry": "Au (∥ b)", "relative_intensity": 7, "raman_active": false, "kinetic_energy": "H 94%"}, {"frequency_cm-1": 617, "symmetry": "Bu (⊥ b)", "relative_intensity": 29, "raman_active": false, "kinetic_energy": "H 97%"}, {"frequency_cm-1": 627, "symmetry": "Ag", "relative_intensity": null, "raman_active": true, "kinetic_energy": "H 99%"}, {"frequency_cm-1": 633, "symmetry": "Au (∥ b)", "relative_intensity": 0, "raman_active": false, "kinetic_energy": "H 99%"}, {"frequency_cm-1": 637, "symmetry": "Bu (⊥ b)", "relative_intensity": 100, "raman_active": false, "kinetic_energy": "H 96%"}, {"frequency_cm-1": 656, "symmetry": "Bu (⊥ b)", "relative_intensity": 20, "raman_active": false, "kinetic_energy": "H 97%"}, {"frequency_cm-1": 663, "symmetry": "Bg", "relative_intensity": null, "raman_active": true, "kinetic_energy": "H 99%"}, {"frequency_cm-1": 678, "symmetry": "Ag", "relative_intensity": null, "raman_active": true, "kinetic_energy": "H 98%"}, {"frequency_cm-1": 687, "symmetry": "Au (∥ b)", "relative_intensity": 0, "raman_active": false, "kinetic_energy": "H 99%"}, {"frequency_cm-1": 687, "symmetry": "Ag", "relative_intensity": null, "raman_active": true, "kinetic_energy": "H 100%"}, {"frequency_cm-1": 695, "symmetry": "Bg", "relative_intensity": null, "raman_active": true, "kinetic_energy": "H 99%"}, {"frequency_cm-1": 708, "symmetry": "Bu (⊥ b)", "relative_intensity": 87, "raman_active": false, "kinetic_energy": "H 96%"}, {"frequency_cm-1": 715, "symmetry": "Au (∥ b)", "relative_intensity": 27, "raman_active": false, "kinetic_energy": "H 99%"}, {"frequency_cm-1": 739, "symmetry": "Bg", "relative_intensity": null, "raman_active": true, "kinetic_energy": "H 99%"}, {"frequency_cm-1": 763, "symmetry": "Bu (⊥ b)", "relative_intensity": 4, "raman_active": false, "kinetic_energy": "H 97%"}, {"frequency_cm-1": 770, "symmetry": "Ag", "relative_intensity": null, "raman_active": true, "kinetic_energy": "H 99%"}, {"frequency_cm-1": 782, "symmetry": "Au (∥ b)", "relative_intensity": 2, "raman_active": false, "kinetic_energy": "H 100%"}, {"frequency_cm-1": 785, "symmetry": "Ag", "relative_intensity": null, "raman_active": true, "kinetic_energy": "H 99%"}, {"frequency_cm-1": 792, "symmetry": "Bg", "relative_intensity": null, "raman_active": true, "kinetic_energy": "H 99%"}, {"frequency_cm-1": 819, "symmetry": "Au (∥ b)", "relative_intensity": 30, "raman_active": false, "kinetic_energy": "H 97%"}, {"frequency_cm-1": 822, "symmetry": "Ag", "relative_intensity": null, "raman_active": true, "kinetic_energy": "H 100%"}, {"frequency_cm-1": 825, "symmetry": "Bu (⊥ b)", "relative_intensity": 10, "raman_active": false, "kinetic_energy": "H 98%"}, {"frequency_cm-1": 848, "symmetry": "Bg", "relative_intensity": null, "raman_active": true, "kinetic_energy": "H 97%"}, {"frequency_cm-1": 854, "symmetry": "Au (∥ b)", "relative_intensity": 0, "raman_active": false, "kinetic_energy": "H 99%"}, {"frequency_cm-1": 865, "symmetry": "Bg", "relative_intensity": null, "raman_active": true, "kinetic_energy": "H 99%"}, {"frequency_cm-1": 869, "symmetry": "Bg", "relative_intensity": null, "raman_active": true, "kinetic_energy": "H 100%"}, {"frequency_cm-1": 871, "symmetry": "Ag", "relative_intensity": null, "raman_active": true, "kinetic_energy": "H 99%"}, {"frequency_cm-1": 883, "symmetry": "Au (∥ b)", "relative_intensity": 5, "raman_active": false, "kinetic_energy": "H 100%"}, {"frequency_cm-1": 885, "symmetry": "Bu (⊥ b)", "relative_intensity": 1, "raman_active": false, "kinetic_energy": "H 99%"}, {"frequency_cm-1": 895, "symmetry": "Bu (⊥ b)", "relative_intensity": 0, "raman_active": false, "kinetic_energy": "H 99%"}, {"frequency_cm-1": 895, "symmetry": "Ag", "relative_intensity": null, "raman_active": true, "kinetic_energy": "H 100%"}, {"frequency_cm-1": 944, "symmetry": "Bu (⊥ b)", "relative_intensity": 0, "raman_active": false, "kinetic_energy": "H 99%"}, {"frequency_cm-1": 963, "symmetry": "Ag", "relative_intensity": null, "raman_active": true, "kinetic_energy": "H 99%"}, {"frequency_cm-1": 992, "symmetry": "Bu (⊥ b)", "relative_intensity": 6, "raman_active": false, "kinetic_energy": "H 99%"}, {"frequency_cm-1": 1003, "symmetry": "Ag", "relative_intensity": null, "raman_active": true, "kinetic_energy": "H 99%"}, {"frequency_cm-1": 1009, "symmetry": "Bu (⊥ b)", "relative_intensity": 0, "raman_active": false, "kinetic_energy": "H 99%"}, {"frequency_cm-1": 1020, "symmetry": "Bg", "relative_intensity": null, "raman_active": true, "kinetic_energy": "H 100%", "motion": "stretches Mg–H"}, {"frequency_cm-1": 1020, "symmetry": "Ag", "relative_intensity": null, "raman_active": true, "kinetic_energy": "H 99%"}, {"frequency_cm-1": 1046, "symmetry": "Au (∥ b)", "relative_intensity": 18, "raman_active": false, "kinetic_energy": "H 96%", "motion": "stretches Mg–H"}, {"frequency_cm-1": 1053, "symmetry": "Bu (⊥ b)", "relative_intensity": 3, "raman_active": false, "kinetic_energy": "H 98%", "motion": "stretches Mg–H"}, {"frequency_cm-1": 1067, "symmetry": "Au (∥ b)", "relative_intensity": 0, "raman_active": false, "kinetic_energy": "H 100%", "motion": "stretches Mg–H"}, {"frequency_cm-1": 1086, "symmetry": "Bg", "relative_intensity": null, "raman_active": true, "kinetic_energy": "H 100%", "motion": "stretches Mg–H"}, {"frequency_cm-1": 1100, "symmetry": "Bu (⊥ b)", "relative_intensity": 10, "raman_active": false, "kinetic_energy": "H 99%", "motion": "stretches Mg–H"}, {"frequency_cm-1": 1106, "symmetry": "Ag", "relative_intensity": null, "raman_active": true, "kinetic_energy": "H 99%", "motion": "stretches Mg–H"}, {"frequency_cm-1": 1164, "symmetry": "Ag", "relative_intensity": null, "raman_active": true, "kinetic_energy": "H 99%", "motion": "stretches Mg–H"}, {"frequency_cm-1": 1167, "symmetry": "Ag", "relative_intensity": null, "raman_active": true, "kinetic_energy": "H 99%", "motion": "stretches Mg–H"}, {"frequency_cm-1": 1171, "symmetry": "Au (∥ b)", "relative_intensity": 14, "raman_active": false, "kinetic_energy": "H 99%", "motion": "stretches Mg–H"}, {"frequency_cm-1": 1172, "symmetry": "Bu (⊥ b)", "relative_intensity": 10, "raman_active": false, "kinetic_energy": "H 99%", "motion": "stretches Mg–H"}, {"frequency_cm-1": 1183, "symmetry": "Bg", "relative_intensity": null, "raman_active": true, "kinetic_energy": "H 100%", "motion": "stretches Mg–H"}, {"frequency_cm-1": 1193, "symmetry": "Bg", "relative_intensity": null, "raman_active": true, "kinetic_energy": "H 99%", "motion": "stretches Mg–H"}, {"frequency_cm-1": 1204, "symmetry": "Au (∥ b)", "relative_intensity": 0, "raman_active": false, "kinetic_energy": "H 99%", "motion": "stretches Mg–H"}, {"frequency_cm-1": 1227, "symmetry": "Bu (⊥ b)", "relative_intensity": 6, "raman_active": false, "kinetic_energy": "H 99%", "motion": "stretches Mg–H"}, {"frequency_cm-1": 1238, "symmetry": "Bg", "relative_intensity": null, "raman_active": true, "kinetic_energy": "H 99%", "motion": "stretches Mg–H"}, {"frequency_cm-1": 1245, "symmetry": "Bu (⊥ b)", "relative_intensity": 8, "raman_active": false, "kinetic_energy": "H 98%", "motion": "stretches Mg–H"}, {"frequency_cm-1": 1266, "symmetry": "Ag", "relative_intensity": null, "raman_active": true, "kinetic_energy": "H 99%", "motion": "stretches Mg–H"}, {"frequency_cm-1": 1277, "symmetry": "Ag", "relative_intensity": null, "raman_active": true, "kinetic_energy": "H 98%", "motion": "stretches Mg–H"}, {"frequency_cm-1": 1283, "symmetry": "Au (∥ b)", "relative_intensity": 8, "raman_active": false, "kinetic_energy": "H 99%", "motion": "stretches Mg–H"}, {"frequency_cm-1": 1289, "symmetry": "Bu (⊥ b)", "relative_intensity": 19, "raman_active": false, "kinetic_energy": "H 99%", "motion": "stretches Mg–H"}, {"frequency_cm-1": 1307, "symmetry": "Bu (⊥ b)", "relative_intensity": 18, "raman_active": false, "kinetic_energy": "H 98%", "motion": "stretches Mg–H"}, {"frequency_cm-1": 1316, "symmetry": "Bg", "relative_intensity": null, "raman_active": true, "kinetic_energy": "H 99%", "motion": "stretches Mg–H"}, {"frequency_cm-1": 1323, "symmetry": "Ag", "relative_intensity": null, "raman_active": true, "kinetic_energy": "H 100%", "motion": "stretches Mg–H"}, {"frequency_cm-1": 1363, "symmetry": "Au (∥ b)", "relative_intensity": 5, "raman_active": false, "kinetic_energy": "H 99%", "motion": "stretches Mg–H"}, {"frequency_cm-1": 1393, "symmetry": "Bu (⊥ b)", "relative_intensity": 2, "raman_active": false, "kinetic_energy": "H 99%", "motion": "stretches Mg–H"}, {"frequency_cm-1": 1402, "symmetry": "Ag", "relative_intensity": null, "raman_active": true, "kinetic_energy": "H 99%", "motion": "stretches Mg–H"}, {"frequency_cm-1": 1417, "symmetry": "Bu (⊥ b)", "relative_intensity": 0, "raman_active": false, "kinetic_energy": "H 99%", "motion": "stretches Mg–H"}, {"frequency_cm-1": 1451, "symmetry": "Ag", "relative_intensity": null, "raman_active": true, "kinetic_energy": "H 100%", "motion": "stretches Mg–H"}, {"frequency_cm-1": 1511, "symmetry": "Ag", "relative_intensity": null, "raman_active": true, "kinetic_energy": "H 99%", "motion": "stretches Mg–H"}]}}, "structure": {"cell": {"a": 18.14, "b": 5.618, "c": 11.55, "beta": 128.45}, "sites": [["Sr", "4i", 0.1443, 0, 0.4064], ["Sr", "4i", 0.1598, 0, 0.9018], ["Sr", "4i", 0.3512, 0, 0.8455], ["Mg", "2a", 0, 0, 0], ["Mg", "4h", 0, 0.2441, 0.5], ["Mg", "4i", 0.2783, 0, 0.2901], ["Mg", "4i", 0.4844, 0, 0.2207], ["H", "4i", 0.0931, 0, 0.5771], ["H", "4i", 0.1291, 0, 0.1684], ["H", "4i", 0.3503, 0, 0.0764], ["H", "4i", 0.3849, 0, 0.6708], ["H", "4i", 0.4122, 0, 0.4231], ["H", "8j", 0.0124, 0.2264, 0.6789], ["H", "8j", 0.0263, 0.2535, 0.9162], ["H", "8j", 0.2452, 0.2588, 0.6193], ["H", "8j", 0.2483, 0.2662, 0.8537]], "relaxed_in": "r²SCAN", "starting_structure": "a measured one, of the deuterated compound, from the Crystallography Open Database"}, "ground_state": {"method": "r²SCAN", "program": "dft", "energy_above_hull_meV_per_atom": 3, "magnetic_order": "none"}, "notes_on_the_results": {"notes": ["The second strongest line, at 708 cm⁻¹, is 87% as strong as the strongest, so a small error could make them change places. No line or strength counts as a value, since the structure is unstable.", "The Born charges, as means over directions and each element's atoms, are 2.25 for Sr, 1.74 for Mg and −0.99 for H.", "An imaginary frequency means that in r²SCAN the crystal would distort along that vibration. Moving the atoms along the vibration at 164i cm⁻¹ would lower the space group to P-1."]}, "run_times": {"this_property": ["r²SCAN DFPT Γ-point phonons, permittivity and Born charges with their ground state (39 atoms, 24 k-points, further k-points of its own for the field's response): 41 s on 16 vCPUs (AMD EPYC)."]}}